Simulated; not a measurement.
{"formula": "PdAu2Bi2", "space_group": "C2/m", "property": "electric field gradients and quadrupole couplings", "method": {"name": "r²SCAN", "program": "our DFT code", "known_error": "These runs use's own PAW data, which differ from the ground state's."}, "notes": ["Spin–orbit coupling is left out, which can move the gradients at and beside Au and Bi. In our tests it moved some heavy elements' by next to nothing, and Bi's in Bi₂Se₃ by over half."], "caution": "Some of these results are doubtful; see the notes after them.", "values": {"sites": {"Pd": {"Vzz_1e21_V_per_m2": -3.25, "asymmetry": 0.08, "isotope": "105Pd", "quadrupole_coupling_size_MHz": 51.9, "highest_NQR_line_MHz": 15.5}, "Au1": {"Vzz_1e21_V_per_m2": 13.8, "asymmetry": 0.07, "isotope": "197Au", "quadrupole_coupling_size_MHz": 182, "highest_NQR_line_MHz": 91.1}, "Au2": {"Vzz_1e21_V_per_m2": -2.63, "asymmetry": 0.22, "isotope": "197Au", "quadrupole_coupling_size_MHz": 34.8, "highest_NQR_line_MHz": 17.5}, "Bi1": {"Vzz_1e21_V_per_m2": -14.0, "asymmetry": 0.58, "Vzz_axis": "at 47° to its shortest bond (to Pd)", "isotope": "209Bi", "quadrupole_coupling_size_MHz": 143, "highest_NQR_line_MHz": 23.2}, "Bi2": {"Vzz_1e21_V_per_m2": -12.3, "asymmetry": 0.14, "Vzz_axis": "towards a neighbouring Pd", "isotope": "209Bi", "quadrupole_coupling_size_MHz": 125, "highest_NQR_line_MHz": 20.8}}}, "structure": {"cell": {"a": 10.545, "b": 3.977, "c": 11.451, "beta": 113.06}, "sites": [["Pd", "4i", 0.2186, 0, 0.3058], ["Au", "4i", 0.0436, 0, 0.8973], ["Au", "4i", 0.1458, 0, 0.5201], ["Bi", "4i", 0.3064, 0, 0.88], ["Bi", "4i", 0.4971, 0, 0.324]], "relaxed_in": "r²SCAN", "starting_structure": "a calculated one from the Alexandria database"}, "ground_state": {"method": "r²SCAN", "program": "our DFT code", "energy_above_hull_meV_per_atom": 70, "magnetic_order": "none"}, "notes_on_the_results": {"notes": ["The gradients are for atoms at rest. Vzz is the tensor's principal value of largest size. A coupling is the size of eQVzz/h, for the isotope's tabulated quadrupole moment Q (Stone, IAEA, INDC(NDS)-0833, 2021, and for Bi arXiv:2503.19488). A site's number counts its element's sites in the structure's order.", "By Löwdin's projections in our DFT code, Bi1's p orbital along the axis of Vzz holds 1.10 electrons, and the two across it 1.05 each on average; Bi2's p orbital along the axis of Vzz holds 1.06 electrons, and the two across it 1.04 each on average. These counts move charge from anions to cations, so they compare only between sites with like neighbours, and to about 0.03 electron. In our tests an imbalance of under 0.2 electron followed the gradient poorly.", "The gradient at Pd is what is left of large parts that cancel. In our repeats of gradients over 0.3 × 10²¹ V/m² that passed our other checks, our DFT code's and VASP's sizes differed by over a quarter at 3 of 36 sites of Pd.", "The gradient at Au1 and Au2 is less sure than the known error says. Those of linear gold(I) were 11 to 38% too small, and those of square-planar gold(III) up to 1.9 mm/s off, most of all where the measured one is near zero.", "At Pd, Au1 and Au2, a coarser mesh of k-points may change the gradient by up to a quarter, or by 0.04 × 10²¹ V/m² where it is small."]}, "run_times": {"this_property": ["Our DFT code, r²SCAN single point with electric field gradients (10 atoms, 2,100 k-points): 1.9 min on 16 vCPUs (Intel Xeon).", "Our DFT code, r²SCAN single point with electric field gradients on a coarser k-mesh as a check (10 atoms, 972 k-points): 60 s on 16 vCPUs (Intel Xeon).", "Our DFT code, r²SCAN single point (10 atoms, 432 k-points): 21 s on 16 vCPUs (AMD EPYC).", "Together these used 52 vCPU-minutes."]}}